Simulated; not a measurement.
{"series": "On fluorinated monoclinic HfO₂(-111), with 18.3 F per nm², one Hf atom takes one NH₂ after another", "what_changes": "their number", "about": "These values are gathered from the members' own records, and the series may have further members that aren't given here. A pair of members is compared in the methods that have both. The methods disagree on it if two put it in opposite orders, each by more than any stated margin, and it's otherwise too close to tell if one is within that margin. Signs are counted likewise. A percentage is null where the mean size is within the margin. Agreement between methods doesn't show that they're right.", "quantities": [{"quantity": "the energy to take up the last ligand from its acid, in eV", "methods_and_checks": ["A model of a step in thermal atomic layer etching. Materials and reagents are varied systematically, so this pair needn't be a known or workable etch. Each value is the energy of its equation's right side less the left, so a large positive one is a very unfavourable step. What isn't in square brackets is a gas. Each gas is the one written molecule, though some would condense or form dimers, as those of Al and Ga do strongly. Plane-wave PAW DFT, with no zero-point terms. Learned potentials proposed the structures, r²SCAN+rVV10 converged them, and any other method is a single point on those. RPBE has no dispersion term, so can put a state that dispersion binds, as it does a large adsorbed molecule, far too high. This sort missed our check against the temperatures at which chlorosilanes and TiCl₄ begin to etch fluoride powders, which tests only an order. Over 17 cases, the energy of an atom's whole removal from one flat face in r²SCAN+rVV10 put 28 of 38 like pairs (74%) in the measured order, where the mark was 75% and chance gives 50%. Those cases rest on seven slabs, and no other ligand or sort of surface was tested. With two or more ligands on the atom, one search alone can miss a far lower form. "], "members": [{"member": "1", "note": "[surface] + NH₃ → [Hf with 1 NH₂] + HF. It starts from a rebuilt surface, 1.19 eV below the prepared one in r²SCAN+rVV10, in which the Hf atom has already come out onto the surface, 6.3 Å from its site, and has 6 F as neighbours. An O and an F have also traded sites 8 Å from that atom, which gives 0.2 eV of that gain. With 1 NH₂, 1 of the surface's own O has changed site. That state's energy includes this, on which the methods can differ much. With 1 NH₂, the Hf atom has moved 6.5 Å from its place in the rebuilt surface. The whole face can rebuild to a lower form. Its own record lists a doubt.", "r²SCAN+rVV10": 0.68, "HSE06-D3(BJ)": 0.76, "rev-vdW-DF2": 0.94, "ωB97M-V": 0.62}, {"member": "2", "note": "[Hf with 1 NH₂] + NH₃ → [Hf with 2 NH₂] + HF. It starts from a rebuilt surface, 1.19 eV below the prepared one in r²SCAN+rVV10, in which the Hf atom has already come out onto the surface, 6.3 Å from its site, and has 6 F as neighbours. An O and an F have also traded sites 8 Å from that atom, which gives 0.2 eV of that gain. With 1 NH₂, 1 of the surface's own O has changed site. That state's energy includes this, on which the methods can differ much. With 1 NH₂, the Hf atom has moved 6.5 Å from its place in the rebuilt surface. With 2 NH₂, 1 of the surface's own O has changed site. That state's energy includes this, on which the methods can differ much. With 2 NH₂, the Hf atom has moved 6.4 Å from its place in the rebuilt surface. The whole face can rebuild to a lower form. Its own record lists a doubt.", "r²SCAN+rVV10": 0.7, "HSE06-D3(BJ)": 0.47, "rev-vdW-DF2": 0.56, "ωB97M-V": 0.66}, {"member": "3", "note": "[Hf with 2 NH₂] + NH₃ → [Hf with 3 NH₂] + HF. It starts from a rebuilt surface, 1.19 eV below the prepared one in r²SCAN+rVV10, in which the Hf atom has already come out onto the surface, 6.3 Å from its site, and has 6 F as neighbours. An O and an F have also traded sites 8 Å from that atom, which gives 0.2 eV of that gain. With 2 NH₂, 1 of the surface's own O has changed site. That state's energy includes this, on which the methods can differ much. With 2 NH₂, the Hf atom has moved 6.4 Å from its place in the rebuilt surface. With 3 NH₂, 1 of the surface's own O has changed site. That state's energy includes this, on which the methods can differ much. With 3 NH₂, the Hf atom has moved 6.5 Å from its place in the rebuilt surface. The whole face can rebuild to a lower form. Its own record lists a doubt.", "r²SCAN+rVV10": 0.75, "HSE06-D3(BJ)": 0.67, "rev-vdW-DF2": 0.81, "RPBE": 1.33, "ωB97M-V": 0.6}, {"member": "4", "note": "[Hf with 3 NH₂] + NH₃ → [Hf with 4 NH₂] + HF. It starts from a rebuilt surface, 1.19 eV below the prepared one in r²SCAN+rVV10, in which the Hf atom has already come out onto the surface, 6.3 Å from its site, and has 6 F as neighbours. An O and an F have also traded sites 8 Å from that atom, which gives 0.2 eV of that gain. With 3 NH₂, 1 of the surface's own O has changed site. That state's energy includes this, on which the methods can differ much. With 3 NH₂, the Hf atom has moved 6.5 Å from its place in the rebuilt surface. With 4 NH₂, 1 of the surface's own O has changed site. That state's energy includes this, on which the methods can differ much. With 4 NH₂, the Hf atom has moved 6.6 Å from its place in the rebuilt surface. The whole face can rebuild to a lower form. Its own record lists a doubt.", "r²SCAN+rVV10": 0.98, "HSE06-D3(BJ)": 0.81, "rev-vdW-DF2": 0.91, "RPBE": 1.12, "ωB97M-V": 0.88}]}, {"quantity": "the energy for the atom to leave with its ligands, in eV", "methods_and_checks": ["A model of a step in thermal atomic layer etching. Materials and reagents are varied systematically, so this pair needn't be a known or workable etch. Each value is the energy of its equation's right side less the left, so a large positive one is a very unfavourable step. What isn't in square brackets is a gas. Each gas is the one written molecule, though some would condense or form dimers, as those of Al and Ga do strongly. Plane-wave PAW DFT, with no zero-point terms. Learned potentials proposed the structures, r²SCAN+rVV10 converged them, and any other method is a single point on those. RPBE has no dispersion term, so can put a state that dispersion binds, as it does a large adsorbed molecule, far too high. This sort missed our check against the temperatures at which chlorosilanes and TiCl₄ begin to etch fluoride powders, which tests only an order. Over 17 cases, the energy of an atom's whole removal from one flat face in r²SCAN+rVV10 put 28 of 38 like pairs (74%) in the measured order, where the mark was 75% and chance gives 50%. Those cases rest on seven slabs, and no other ligand or sort of surface was tested. With two or more ligands on the atom, one search alone can miss a far lower form. "], "members": [{"member": "1", "note": "[Hf with 1 NH₂] → [vacancy] + HfF₃(NH₂). It starts from a rebuilt surface, 1.19 eV below the prepared one in r²SCAN+rVV10, in which the Hf atom has already come out onto the surface, 6.3 Å from its site, and has 6 F as neighbours. An O and an F have also traded sites 8 Å from that atom, which gives 0.2 eV of that gain. With 1 NH₂, 1 of the surface's own O has changed site. That state's energy includes this, on which the methods can differ much. With 1 NH₂, the Hf atom has moved 6.5 Å from its place in the rebuilt surface. The whole face can rebuild to a lower form. Its own record lists a doubt.", "r²SCAN+rVV10": 3.29, "HSE06-D3(BJ)": 2.94, "rev-vdW-DF2": 2.4, "ωB97M-V": 3.38}, {"member": "2", "note": "[Hf with 2 NH₂] → [vacancy] + HfF₂(NH₂)₂. It starts from a rebuilt surface, 1.19 eV below the prepared one in r²SCAN+rVV10, in which the Hf atom has already come out onto the surface, 6.3 Å from its site, and has 6 F as neighbours. An O and an F have also traded sites 8 Å from that atom, which gives 0.2 eV of that gain. With 2 NH₂, 1 of the surface's own O has changed site. That state's energy includes this, on which the methods can differ much. With 2 NH₂, the Hf atom has moved 6.4 Å from its place in the rebuilt surface. The whole face can rebuild to a lower form. Its own record lists a doubt.", "r²SCAN+rVV10": 3.81, "HSE06-D3(BJ)": 3.62, "rev-vdW-DF2": 3.02, "RPBE": 0.92, "ωB97M-V": 3.9}, {"member": "3", "note": "[Hf with 3 NH₂] → [vacancy] + HfF(NH₂)₃. It starts from a rebuilt surface, 1.19 eV below the prepared one in r²SCAN+rVV10, in which the Hf atom has already come out onto the surface, 6.3 Å from its site, and has 6 F as neighbours. An O and an F have also traded sites 8 Å from that atom, which gives 0.2 eV of that gain. With 3 NH₂, 1 of the surface's own O has changed site. That state's energy includes this, on which the methods can differ much. With 3 NH₂, the Hf atom has moved 6.5 Å from its place in the rebuilt surface. The whole face can rebuild to a lower form. Its own record lists a doubt.", "r²SCAN+rVV10": 4.33, "HSE06-D3(BJ)": 4.15, "rev-vdW-DF2": 3.44, "RPBE": 0.85, "ωB97M-V": 4.51}, {"member": "4", "note": "[Hf with 4 NH₂] → [vacancy] + Hf(NH₂)₄. It starts from a rebuilt surface, 1.19 eV below the prepared one in r²SCAN+rVV10, in which the Hf atom has already come out onto the surface, 6.3 Å from its site, and has 6 F as neighbours. An O and an F have also traded sites 8 Å from that atom, which gives 0.2 eV of that gain. With 4 NH₂, 1 of the surface's own O has changed site. That state's energy includes this, on which the methods can differ much. With 4 NH₂, the Hf atom has moved 6.6 Å from its place in the rebuilt surface. The whole face can rebuild to a lower form. Its own record lists a doubt.", "r²SCAN+rVV10": 4.72, "HSE06-D3(BJ)": 4.62, "rev-vdW-DF2": 3.85, "RPBE": 1.09, "ωB97M-V": 4.93}]}, {"quantity": "the energy of the whole removal from this site, in eV", "methods_and_checks": ["A model of a step in thermal atomic layer etching. Materials and reagents are varied systematically, so this pair needn't be a known or workable etch. Each value is the energy of its equation's right side less the left, so a large positive one is a very unfavourable step. What isn't in square brackets is a gas. Each gas is the one written molecule, though some would condense or form dimers, as those of Al and Ga do strongly. Plane-wave PAW DFT, with no zero-point terms. Learned potentials proposed the structures, r²SCAN+rVV10 converged them, and any other method is a single point on those. RPBE has no dispersion term, so can put a state that dispersion binds, as it does a large adsorbed molecule, far too high. This sort missed our check against the temperatures at which chlorosilanes and TiCl₄ begin to etch fluoride powders, which tests only an order. Over 17 cases, the energy of an atom's whole removal from one flat face in r²SCAN+rVV10 put 28 of 38 like pairs (74%) in the measured order, where the mark was 75% and chance gives 50%. Those cases rest on seven slabs, and no other ligand or sort of surface was tested. With two or more ligands on the atom, one search alone can miss a far lower form. "], "members": [{"member": "1", "note": "[surface] + NH₃ → [vacancy] + HfF₃(NH₂) + HF. It starts from a rebuilt surface, 1.19 eV below the prepared one in r²SCAN+rVV10, in which the Hf atom has already come out onto the surface, 6.3 Å from its site, and has 6 F as neighbours. An O and an F have also traded sites 8 Å from that atom, which gives 0.2 eV of that gain. The whole face can rebuild to a lower form. Its own record lists a doubt.", "r²SCAN+rVV10": 3.97, "HSE06-D3(BJ)": 3.7, "rev-vdW-DF2": 3.34, "RPBE": 2.21, "ωB97M-V": 4.0}, {"member": "2", "note": "[surface] + 2 NH₃ → [vacancy] + HfF₂(NH₂)₂ + 2 HF. It starts from a rebuilt surface, 1.19 eV below the prepared one in r²SCAN+rVV10, in which the Hf atom has already come out onto the surface, 6.3 Å from its site, and has 6 F as neighbours. An O and an F have also traded sites 8 Å from that atom, which gives 0.2 eV of that gain. The whole face can rebuild to a lower form. Its own record lists a doubt.", "r²SCAN+rVV10": 5.19, "HSE06-D3(BJ)": 4.84, "rev-vdW-DF2": 4.52, "RPBE": 3.43, "ωB97M-V": 5.18}, {"member": "3", "note": "[surface] + 3 NH₃ → [vacancy] + HfF(NH₂)₃ + 3 HF. It starts from a rebuilt surface, 1.19 eV below the prepared one in r²SCAN+rVV10, in which the Hf atom has already come out onto the surface, 6.3 Å from its site, and has 6 F as neighbours. An O and an F have also traded sites 8 Å from that atom, which gives 0.2 eV of that gain. The whole face can rebuild to a lower form. Its own record lists a doubt.", "r²SCAN+rVV10": 6.46, "HSE06-D3(BJ)": 6.03, "rev-vdW-DF2": 5.74, "RPBE": 4.69, "ωB97M-V": 6.39}, {"member": "4", "note": "[surface] + 4 NH₃ → [vacancy] + Hf(NH₂)₄ + 4 HF. It starts from a rebuilt surface, 1.19 eV below the prepared one in r²SCAN+rVV10, in which the Hf atom has already come out onto the surface, 6.3 Å from its site, and has 6 F as neighbours. An O and an F have also traded sites 8 Å from that atom, which gives 0.2 eV of that gain. The whole face can rebuild to a lower form. Its own record lists a doubt.", "r²SCAN+rVV10": 7.82, "HSE06-D3(BJ)": 7.32, "rev-vdW-DF2": 7.06, "RPBE": 6.05, "ωB97M-V": 7.7}], "agreement": {"margin": 0.03, "all methods but RPBE": {"on_each_member's_sign": {"agree": 4, "disagree": 0}, "on_each_pair's_order": {"agree": 6, "disagree": 0}}, "all methods": {"on_each_member's_sign": {"agree": 4, "disagree": 0}, "on_each_pair's_order": {"agree": 6, "disagree": 0}}, "HSE06-D3(BJ) against r²SCAN+rVV10": {"on_each_member's_sign": {"agree": 4, "disagree": 0}, "on_each_pair's_order": {"agree": 6, "disagree": 0}, "mean_difference": -0.388, "mean_absolute_difference_as_percent_of_the_mean_size": 6.6, "mean_absolute_difference_in_changes_between_members_as_percent_of_their_mean_size": 6.0}, "rev-vdW-DF2 against r²SCAN+rVV10": {"on_each_member's_sign": {"agree": 4, "disagree": 0}, "on_each_pair's_order": {"agree": 6, "disagree": 0}, "mean_difference": -0.695, "mean_absolute_difference_as_percent_of_the_mean_size": 11.9, "mean_absolute_difference_in_changes_between_members_as_percent_of_their_mean_size": 3.4}, "ωB97M-V against r²SCAN+rVV10": {"on_each_member's_sign": {"agree": 4, "disagree": 0}, "on_each_pair's_order": {"agree": 6, "disagree": 0}, "mean_difference": -0.0425, "mean_absolute_difference_as_percent_of_the_mean_size": 1.0, "mean_absolute_difference_in_changes_between_members_as_percent_of_their_mean_size": 4.0}, "RPBE against r²SCAN+rVV10": {"on_each_member's_sign": {"agree": 4, "disagree": 0}, "on_each_pair's_order": {"agree": 6, "disagree": 0}, "mean_difference": -1.77, "mean_absolute_difference_as_percent_of_the_mean_size": 30.1, "mean_absolute_difference_in_changes_between_members_as_percent_of_their_mean_size": 0.3}}}]}